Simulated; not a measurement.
{"formula": "TaPtAl", "space_group": "F-43m", "property": "Seebeck coefficient against doping and temperature", "of": {"carriers": "holes"}, "method": {"name": "Boltzmann equation at a constant relaxation time, on HSE06's bands with spin–orbit coupling, as our own script fitted them to its levels and r²SCAN's", "program": "The DFT code and BoltzTraP2 26.3.1", "known_error": "In our tests on 16 doped crystals with gaps under 1 eV in r²SCAN, it missed 66 measured coefficients by 20 μV/K in the median, and nine in ten by under 70."}, "notes": ["BoltzTraP2 interpolated the bands from 244 k-points that symmetry leaves distinct, and misses further points near the edges by about 2 meV.", "In an intermetallic compound of a transition metal, HSE06 can make the gap far too wide.", "Each mass is that of one parabolic band with as many holes and the same conductivity or Seebeck coefficient. Those are of the holes alone, and count the undoped crystal's own among them.", "While one sign of carrier conducts, the coefficient depends on how the relaxation time changes with energy, and not on its length. The second set of values has scattering in proportion to the density of states, which in doped crystals missed measurements by more, nearly always falling short, and sometimes had the wrong sign.", "The highest power factor is sought among the dopings of 10¹⁷ to 10²¹ per cm³ that give the coefficient the carriers' own sign, and leave the Fermi level within 0.5 eV of the gap.", "Doping only moves the Fermi level in the static crystal's bands, which is crude at 10²¹ per cm³. Phonon drag and polarons are left out, and whether the crystal can be so doped or so heated isn't calculated.", "The remaining notes are on the crystal's structure and ground state.", "In an intermetallic compound, boride, carbide or silicide of a transition metal, the gap in r²SCAN can be too wide as well as too narrow.", "With spin–orbit coupling a gap in r²SCAN is usually too narrow, so it needn't be nearer the real one than the gap without."], "caution": "Some of these results are doubtful; see the notes after them.", "structure": {"cell": {"a": 6.035}, "sites": [["Ta", "4a", 0, 0, 0], ["Pt", "4c", 0.25, 0.25, 0.25], ["Al", "4b", 0.5, 0.5, 0.5]], "relaxed_in": "r²SCAN", "starting_structure": "a calculated one from the Alexandria database"}, "values": {"net_doping_per_cm3": [1e+18, 1e+19, 1e+20, 1e+21], "seebeck_coefficient_microvolt_per_K": {"300 K": [588, 390, 198, 46], "600 K": [663, 465, 269, 91], "900 K": [664, 512, 315, 133]}, "seebeck_coefficient_with_scattering_by_density_of_states_microvolt_per_K": {"300 K": [547, 350, 164, 29], "600 K": [627, 429, 234, 55], "900 K": [471, 468, 273, 82]}, "conductivity_over_relaxation_time_1e18_per_ohm_m_s": {"300 K": [0.067, 0.67, 6.6, 55], "600 K": [0.061, 0.61, 6.0, 51], "900 K": [0.055, 0.53, 5.2, 44]}, "undoped_seebeck_coefficient_microvolt_per_K": {"600 K": -179, "900 K": -118}, "undoped_seebeck_coefficient_with_scattering_by_density_of_states_microvolt_per_K": {"600 K": -784, "900 K": -518}, "undoped_conductivity_over_relaxation_time_1e18_per_ohm_m_s": {"600 K": 0.0003, "900 K": 0.018}, "undoped_carriers_of_each_sign_per_cm3": {"600 K": 1900000000000000.0, "900 K": 1.4e+17}, "fermi_level_below_the_valence_band_top_eV": {"300 K": [-0.12, -0.06, 0.01, 0.17], "600 K": [-0.28, -0.16, -0.04, 0.15], "900 K": [-0.47, -0.29, -0.11, 0.12]}, "conductivity_mass_in_electron_masses": {"300 K": [0.42, 0.42, 0.43, 0.51], "600 K": [0.46, 0.46, 0.47, 0.56], "900 K": [0.54, 0.54, 0.55, 0.64]}, "seebeck_mass_in_electron_masses": {"300 K": [2.1, 2.1, 2.0, 1.6], "600 K": [1.9, 1.9, 1.8, 1.6], "900 K": [1.8, 1.8, 1.8, 1.7]}, "highest_power_factor_over_relaxation_time_1e10_W_per_m_K2_s": {"300 K": 27, "600 K": 55, "900 K": 81}, "doping_at_that_power_factor_per_cm3": {"300 K": 2e+20, "600 K": 3e+20, "900 K": 6e+20}, "seebeck_coefficient_at_that_power_factor_microvolt_per_K": {"300 K": 154, "600 K": 168, "900 K": 168}, "gap_of_these_bands_eV": 1.12}, "ground_state": {"method": "r²SCAN", "program": "dft", "energy_above_hull_meV_per_atom": 26, "magnetic_order": "none"}, "notes_on_the_results": {"notes": ["The bands are r²SCAN's, corrected by a fit to HSE06's own levels at 58 k-points. Near the edges the fit misses a point that is left out of it by about 2 meV, on average.", "The bands have a gap of 1.12 eV, against a gap of 0.71 eV in r²SCAN with spin–orbit coupling.", "Within 0.3 eV of their top, the valence bands have maxima at W (6 valleys, in one spin–orbit branch) and at X (3 valleys, 0.25 eV lower). Valleys with a barrier of under 15 meV between them count as one. Where the coupling parts the spins, a valley that is named for a point may lie beside it.", "The undoped crystal's own electrons and holes change the coefficient by 10 μV/K or more up to 10¹⁸ per cm³ at 900 K, and the second set's often at heavier doping and lower temperature too. Those values hang on the gap, and on giving electrons and holes the same relaxation time.", "The undoped values hang on the gap, and the coefficient above all on the assumption that electrons and holes have the same relaxation time. At 600 K they hold only for a perfect crystal, since a real one's defects can outnumber so few carriers. At 600 K the coefficient can be tens of μV/K off, since the sums count no state over 18 kT from the Fermi level. At 300 K the gap is too wide for the sums to give them."]}, "run_times": {"this_property": ["r²SCAN+SOC single point with band energies, 6 runs (3 atoms, 7×7×7 k-mesh): from 7 s (bands at 10 k-points) to 27 s (bands at 95 k-points) on 4 vCPUs (Intel Xeon), summing to 95 s.", "Gaussian-process model of a hybrid's correction to the bands, 3 runs: 1 to 2 s each on 4 vCPUs (AMD EPYC), summing to 4 s.", "HSE06+SOC single point with band energies, 2 runs (3 atoms, 5×5×5 k-mesh, light settings): 34 s (bands at 28 k-points) and 34 s (bands at 20 k-points) on 16 vCPUs (Intel Xeon).", "BoltzTraP2, band interpolation and Boltzmann transport (3 atoms, 10 bands, 244 irreducible k-points): 23 s on 4 vCPUs (AMD EPYC).", "BoltzTraP2, band interpolation and search for valleys (3 atoms, 10 bands, 244 irreducible k-points): 24 s on 4 vCPUs (AMD EPYC).", "Together these used 28 vCPU-minutes."]}}